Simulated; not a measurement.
{"formula": "Cu2MgIn2S5", "space_group": "Cm", "property": "surface energy and band edges", "of": {"face": "(2 0 1)", "terminations": ["half a plane of InS, with S at 0.73 Å beneath it as cut", "half a plane of InS, with Cu at 0.84 Å beneath it as cut"]}, "method": {"name": "r²SCAN on a slab", "program": "dft"}, "notes": ["The cut leaves half of one plane on each side, and a face that ends in a whole plane can have very different values.", "The cut breaks 4.9 In–S (2.46 to 2.52 Å), 3.9 Cu–S (2.31 to 2.35 Å) and 1.0 Mg–S (2.41 Å) bonds per nm², for the two new faces together.", "The slab's two sides differ, so its energy and stress are their means, and any pair of numbers is in the order of the terminations.", "The slab is bare and stoichiometric. A learned potential (PET-OMat) chose its cut.", "The remaining notes are on the crystal's structure and ground state.", "r²SCAN puts Cu's and Ag's filled d levels too high, so such a compound's gap is typically 0.6 to 1.1 eV too narrow, and can close."], "caution": "Some of these results are doubtful; see the notes after them.", "structure": {"cell": {"a": 20.493, "b": 3.955, "c": 5.513, "beta": 105.53}, "sites": [["Cu", "2a", 0, 0, 0], ["Cu", "2a", 0.1956, 0, 0.1993], ["Mg", "2a", 0.4039, 0, 0.4137], ["In", "2a", 0.596, 0, 0.6058], ["In", "2a", 0.7974, 0, 0.8161], ["S", "2a", 0.0983, 0, 0.3319], ["S", "2a", 0.2946, 0, 0.5332], ["S", "2a", 0.4984, 0, 0.7833], ["S", "2a", 0.6975, 0, 0.9841], ["S", "2a", 0.904, 0, 0.1547]], "relaxed_in": "r²SCAN", "starting_structure": "a calculated one, made by putting other elements into a structure from the Materials Project or the Crystallography Open Database and relaxing it with the learned potential PET-OMat", "slab": {"atoms": 100, "thickness_A": 21.1, "surface_cell": {"a": 7.91, "b": 13.02, "gamma": 81.3}}}, "values": {"mean_surface_energy_J_per_m2": null, "ionisation_energy_eV": null, "electron_affinity_eV": null}, "ground_state": {"method": "r²SCAN", "program": "dft", "energy_above_hull_meV_per_atom": 23, "magnetic_order": "none"}, "notes_on_the_results": {"notes": ["As cut, the slab seems to have an electric field inside, from a polar cut or from charge that passes between its sides, and it wasn't relaxed. Another termination of this face needn't have one. Such a field tilts a slab's levels, and makes its energy depend on its thickness. So its figures are unreliable, and none is given as a value."], "on_the_method": {"known_error": "None applies, since it gives no value."}}, "run_times": {"this_property": ["The learned potential PET-OMat, first guess at the structure, which DFT may not use (10 atoms): 9 s on 4 vCPUs (Intel Xeon).", "The learned potential PET-OMat, screening and relaxations of candidate slabs, 5 runs (at most 128 atoms): from 34 s (1 face) to 6.3 min (15 faces) on 16 vCPUs, summing to 11 min.", "r²SCAN single point, 26 runs: from 10 s (20 atoms, 84 k-points) to 5.5 min (80 atoms, 42 k-points, cell with vacuum) on 16 vCPUs, summing to 50 min.", "r²SCAN single point, 2 runs (10 atoms, 192 k-points): 22 to 30 s each on 4 vCPUs (AMD EPYC).", "r²SCAN single point, 2 runs: 42 s (10 atoms, 162 k-points) and 2.1 min (60 atoms, 9 k-points, cell with vacuum) on 4 vCPUs.", "r²SCAN single point, 2 runs: 12 s (20 atoms, 84 k-points) and 43 s (10 atoms, 980 k-points) on 16 vCPUs (AMD EPYC).", "r²SCAN relaxation in a fixed cell (60 atoms, 6 k-points, cell with vacuum, 5 steps): 60 s on 16 vCPUs (AMD EPYC).", "r²SCAN relaxation in a fixed cell, 4 runs (cell with vacuum): from 85 s (60 atoms, 20 k-points, 5 steps) to 3.9 min (80 atoms, 20 k-points, 8 steps) on 16 vCPUs, summing to 9.8 min.", "r²SCAN single point with band energies, 2 runs (cell with vacuum): 2.0 min (90 atoms, 9 k-points, bands at 14 k-points) and 5.0 min (80 atoms, 42 k-points, bands at 17 k-points) on 16 vCPUs (AMD EPYC).", "r²SCAN single point with band energies, 2 runs (10 atoms, 100 k-points, bands at 1 k-point): 11 to 16 s each on 4 vCPUs.", "HSE06 single point, 3 runs: from 26 s (10 atoms, 100 k-points) to 5.5 min (60 atoms, 4 k-points, cell with vacuum) on 16 vCPUs, summing to 10 min.", "Together these used 24 vCPU-hours.", "These runs were for 8 cuts of its faces together."]}}